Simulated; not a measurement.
{"what": "Modifying a surface, as before an etch: added Cl, on bare Mo(100)", "coverage": "1 Cl atom in the cell, which is 1.3 per nm², or 1/8 for each (1×1) cell of the unreconstructed face", "series": "The coverage changes, through 1, 2, 4, 6, 8, 12 and 16 in the cell.", "method": "Plane-wave PAW DFT in our DFT code, with a smooth cutoff centred on 570 eV, a shifted 4×4 mesh, a dipole correction, and Gaussian smearing of 0.2 eV, extrapolated to zero. Slabs and gases were relaxed in r²SCAN+rVV10. RPBE and rev-vdW-DF2 are single points on the r²SCAN+rVV10 structures and lattice, and of those only rev-vdW-DF2 has dispersion. The cell keeps the untreated lattice, so a modified layer can be strained. Energies have no zero-point, thermal or spin–orbit terms, and none is a barrier. Each slab's energy had a search for lower electronic states, spin-polarised ones included. Each gas is the lowest of a few shapes, in each functional's own lowest spin, which needn't be the measured ground state.", "starting_surface": "Mo₅₆, over 79.1 Å². The slab was cut from the bulk crystal, with 7 atomic layers. The lowest 2 are held at the bulk's places. It lacks any reconstruction that needs a larger cell or another number of atoms, which the real clean face can have.", "search": "Basin hopping with short anneals, on the learned potentials PET-MAD-XS and PET-MAD-S (1.6), which have no spin, tried 4,849 structures, with the added atoms on the surface, in its bonds and beneath it. The lowest structures with other added elements were also tried here, first on a learned potential. The surface's own atoms could move, but none was added or lost. A structure didn't count if a molecule had come off, if two like added atoms had bonded, if one lay among the held atoms, or if it stood over 6 Å above the starting top. DFT calculated 8 of them and relaxed 7, with PET-MAD-S choosing the optimiser's steps. The lowest in this cell needn't be the real surface's form, nor one that it can reach.", "known_errors": "This kind's check against measurements passed for structures, and missed for energies and levels. In r²SCAN+rVV10, 25 bond lengths of adatoms on metals, Si and Ge were off by a mean 1.3% (0.03 Å), and the commonest site was right in all 30 layers, though for I on Ni(100) the lowest structure was a rebuilt one, and not the measured overlayer. It overbound H, O, Cl and I on metals by a mean 12% of the bond to the free atom (0.41 eV in 14 cases, against a mark of 8%), and by 28% in the four with a halogen. On those 14, rev-vdW-DF2 erred by 12% and RPBE by 5%. They take the lowest calculated coverage, which can be below the measured one. In r²SCAN+rVV10, eight changes of a work function, ionisation energy or electron affinity were off by a mean 38% (0.51 eV, against a mark of 25%), and 11 of 12 measured signs were right. The largest error was 87% (2.6 eV), for O on diamond, where the search found a rebuilt layer that the real surface needn't have. Against nine measured enthalpies of reactions among main-group gases, the bare electronic energies were off by a mean 2% (0.16 eV) in r²SCAN+rVV10, 8% in RPBE, 5% in rev-vdW-DF2 and 2% in HSE06. Against four of tungsten's fluorides, which also lack spin–orbit coupling, r²SCAN+rVV10 overbound by a mean 7% (0.9 eV). Removal energies haven't been checked against measurements, and aren't etch rates. They can jump by several eV between coverages, with how well the hole heals. Of about 1,600 whose remaining atoms another calculation also reached, a fifth were over 10% lower with the rest in its lowest known form. RPBE's removal energies can be far below the others'. In one test each on Si, TiN and HfO₂, relaxing the slabs in RPBE at its own volume raised them by 1, 5 and 19% (up to 0.65 eV), which closed under a fifth of that difference. A second search, twice as hard and from another seed, ended over 0.05 eV a cell above or below the first in 3 of 78 plain overlayers, and in 33 of 76 rebuilt layers. Those 33 differed by a median 3% of the mean reaction energy (0.04 eV), and four by over 10%. On the same structures and one k-point, VASP differed from our DFT code by a mean 0.7% in both 173 reaction energies (0.01 eV) and 100 removal energies (0.03 eV). ", "doubts": ["Some of these results are doubtful; see the notes after them."], "lowest_structure_in_r²SCAN+rVV10": "The added atoms lie on the surface, and break none of its back bonds. These changes count from a shifted, turned or mirrored copy of the starting surface, which is nearer to this structure.", "reaction_energies_eV (negative is downhill)": [{"reaction": "1/2 Cl₂(g) → Cl(surface)", "mean_from_the_starting_surface": {"r²SCAN+rVV10": -3.46, "RPBE": -2.85, "rev-vdW-DF2": -3.16}, "methods_on_its_sign": "they agree"}, {"reaction": "Cl(g) → Cl(surface)", "mean_from_the_starting_surface": {"r²SCAN+rVV10": -4.77, "RPBE": -4.15, "rev-vdW-DF2": -4.57}, "methods_on_its_sign": "they agree"}, {"reaction": "HCl(g) → Cl(surface) + 1/2 H₂(g)", "mean_from_the_starting_surface": {"r²SCAN+rVV10": -2.5, "RPBE": -1.95, "rev-vdW-DF2": -2.3}, "methods_on_its_sign": "they agree"}], "taking_off_an_atom": {"about": "The energy to take one atom of the surface into the gas, alone or with ligands from within 5 Å. PET-MAD-S ranked up to 12 unlike atoms that have enough within that reach, mostly with only their own and the nearest others, and DFT relaxed what the easiest of those left behind. That had no further search, so each value is an upper bound on its reaction's energy in this cell. A lone atom was taken from a modified site. Bonds and moves are net changes, since a like atom can drop into the hole. Only these products were tried.", "from_this_surface": [{"leaves_as": "Mo(g)", "its_unpaired_electrons_in_r²SCAN+rVV10": 6, "energy_eV": {"r²SCAN+rVV10": 6.37, "RPBE": 5.89, "rev-vdW-DF2": 7.07}, "methods_on_the_sign": "they agree", "bonds_cut": {"Mo–Mo": 6, "Mo–Cl": 1}, "net_bonds_gained_by_the_rest": {"Mo–Cl": 1, "Mo–Mo": -1}, "atoms_tried": 1, "largest_move_of_the_rest_Å": 2.16, "doubts": ["Some of these results are doubtful; see the notes after them."], "notes_on_the_results": {"doubts": ["It's magnetic in r²SCAN+rVV10 (11.4 μB over all atoms) but hardly or not at all in RPBE, so that may be r²SCAN's known excess of magnetism."]}}], "from_the_starting_surface": [{"leaves_as": "Mo(g)", "its_unpaired_electrons_in_r²SCAN+rVV10": 6, "energy_eV": {"r²SCAN+rVV10": 6.42, "RPBE": 5.95, "rev-vdW-DF2": 7.12}, "methods_on_the_sign": "they agree", "bonds_cut": {"Mo–Mo": 6}, "atoms_tried": 3, "largest_move_of_the_rest_Å": 0.22, "doubts": ["Some of these results are doubtful; see the notes after them."], "notes_on_the_results": {"doubts": ["It's magnetic in r²SCAN+rVV10 (11.4 μB over all atoms) but hardly or not at all in RPBE, so that may be r²SCAN's known excess of magnetism."]}}]}, "the_modified_layer": {"about": "All in r²SCAN+rVV10, as means over each group. For the surface's own atoms, two numbers are the values before and after the modification. Bonds are judged by distance. A back bond joins two of the starting surface's atoms, other than H and terminal groups, and counts as broken once it's 25% longer or another atom has gone into it. ICOHP (more negative for a stronger covalent bond, and not a bond energy) and the bond order ICOBI come from our DFT code's own, still provisional projection, and compare only between bonds of the same elements. Bader's charges are left out where their basins are in doubt. Löwdin's depend on the projection, and show only trends.", "added_atoms": [{"atoms": "1 Cl, bonded to 2 Mo", "height_over_those_Å": 2.09, "Bader_charge_e": -0.66, "Löwdin_charge_e": -0.35, "Cl–Mo": {"length_Å": 2.495, "ICOHP_eV": -2.52, "ICOBI": 0.37}}], "lowest_and_highest_added_atom_over_the_starting_top_Å": [2.16, 2.16], "mean_distance_to_the_nearest_like_added_atom_Å": {"Cl": 8.89}, "the_surface's_atoms": [{"atoms": "2 Mo, bonded to 1 Cl of the added atoms", "rise_Å": 0.07, "Bader_charge_e": [-0.1, 0.2], "change_of_Löwdin_charge_e": 0.15, "back_bonds_an_atom": {"before": 6.0, "kept": 6.0}, "kept_back_bonds": {"to": "Mo", "length_Å": [2.713, 2.727], "ICOHP_eV": [-2.18, -2.09], "ICOBI": [0.605, 0.588]}}], "broken_back_bonds_in_the_cell": 0, "the_cell's_net_and_summed_absolute_moments_μB": {"before": [6.67, 10.8], "after": [6.74, 10.9], "note": "9.1 of that last sum lies on the held atoms at the slab's back, and not in the modified layer."}}, "levels_eV": {"work_function_before_and_after": {"r²SCAN+rVV10": [4.15, 4.35], "RPBE": [3.91, 4.14], "rev-vdW-DF2": [4.36, 4.56]}, "its_change": {"r²SCAN+rVV10": 0.2, "RPBE": 0.23, "rev-vdW-DF2": 0.2}}, "other_structures": {"others_that_r²SCAN+rVV10_relaxed_to_within_0.01_to_0.2_eV_a_cell": 2, "some_with_other_sites_or_bonds (which needn't be the next lowest)": [{"r²SCAN+rVV10_energy_above_this_one_eV_a_cell": 0.15, "added_atoms": "1 Cl bonded to 4 Mo. Broken bonds of the surface's own: 0."}, {"r²SCAN+rVV10_energy_above_this_one_eV_a_cell": 0.15, "added_atoms": "1 Cl bonded to 3 Mo. Broken bonds of the surface's own: 0."}]}, "structure": {"about": "Relaxed in r²SCAN+rVV10, in Cartesian Å, and without its 32 deepest atoms.", "cell": [[8.893, 0.0, 0.0], [0.0, 8.893, 0.0], [0.0, 0.0, 29.0]], "added": ["Cl 7.78 1.11 13.46"], "others": ["Mo 8.85 1.96 11.37", "Mo 6.72 0.26 11.37", "Mo 4.41 6.42 11.31", "Mo 2.26 4.69 11.31", "Mo 2.25 0.23 11.30", "Mo 6.66 4.71 11.30", "Mo 0.01 6.41 11.30", "Mo 4.42 1.99 11.30", "Mo 8.89 4.41 9.87", "Mo 6.67 6.70 9.87", "Mo 2.23 2.23 9.86", "Mo 4.44 8.88 9.86", "Mo 4.45 4.43 9.85", "Mo 2.22 6.69 9.85", "Mo 8.89 8.89 9.85", "Mo 6.67 2.22 9.85", "Mo 2.22 4.45 8.28", "Mo 4.45 6.67 8.28", "Mo 6.67 4.45 8.27", "Mo 8.89 6.67 8.27", "Mo 0.01 2.22 8.27", "Mo 6.66 0.00 8.27", "Mo 2.22 0.00 8.26", "Mo 4.44 2.22 8.26"]}, "notes_on_the_results": {"doubts": ["It's magnetic in r²SCAN+rVV10 (10.9 μB over all atoms) but hardly or not at all in RPBE, so that may be r²SCAN's known excess of magnetism.", "Of the starting surface: It's magnetic in r²SCAN+rVV10 (10.8 μB over all atoms) but hardly or not at all in RPBE, so that may be r²SCAN's known excess of magnetism."]}, "run_times": ["r²SCAN+rVV10 relaxation of the starting surface in our DFT code, with other functionals' single points (56 atoms): 2,791 s on 32 vCPUs (AMD EPYC).", "r²SCAN+rVV10 relaxations of a gas in our DFT code, with other functionals' single points, 5 runs (1 to 2 atoms): 29 to 924 s each on 8 vCPUs (AMD EPYC).", "relaxations with the treatment undone, on the learned potential PET-MAD-S (1.6): 18 s on 32 vCPUs (AMD EPYC 9755).", "r²SCAN+rVV10 relaxations of the surfaces that products leave behind, in our DFT code, with other functionals' single points, 2 runs (55 to 56 atoms): 1,841 to 4,557 s each on 32 vCPUs (AMD EPYC, Intel Xeon).", "basin hopping on the learned potentials PET-MAD-XS and PET-MAD-S (1.6), 2 runs (57 atoms): 509 to 661 s each on 16 vCPUs (AMD EPYC, Intel Xeon).", "r²SCAN+rVV10 relaxations of a coverage's candidates in our DFT code, with other functionals' single points, 2 runs (57 atoms): 7,741 to 20,701 s each on 32 vCPUs (Intel Xeon, Intel Xeon Platinum 8488C).", "relaxations with a learned potential, and not DFT (57 atoms): 1 s on one shared H100."]}